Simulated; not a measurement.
{"formula": "Cu(NO3)2", "space_group": "Pmn2_1", "property": "refractive index and optical absorption", "method": {"name": "r²SCAN by independent particles, moved to HSE06's gap, without excitons, local fields, phonons or spin–orbit coupling", "program": "dft", "known_error": "We have no test on magnets, and in our tests on 54 other crystals with direct gaps over 1.2 eV, it missed the refractive index measured below the gap by 3% on average."}, "notes": ["The onsets share the error of HSE06's gap. In our tests on nine magnetic oxides of copper, HSE06's gap was always wider than the measured one, by 1.4 eV on average.", "Coordinates of k are in the reciprocal axes of the conventional cell.", "The remaining notes are on the crystal's structure and ground state.", "r²SCAN can choose the wrong magnetic order, or give one to a crystal that really has none."], "caution": "Some of these results are doubtful; see the notes after them.", "structure": {"cell": {"a": 11.123, "b": 5.078, "c": 8.36}, "sites": [["Cu", "4b", 0.249, 0.2259, 0], ["N", "2a", 0, 0.2297, 0.0413], ["N", "2a", 0, 0.7812, 0.4735], ["N", "4b", 0.2105, 0.2301, 0.67], ["O", "2a", 0, 0.0484, 0.9465], ["O", "2a", 0, 0.6657, 0.6002], ["O", "4b", 0.0962, 0.3322, 0.0952], ["O", "4b", 0.096, 0.8488, 0.401], ["O", "4b", 0.2014, 0.3798, 0.7896], ["O", "4b", 0.2117, 0.3202, 0.5339], ["O", "4b", 0.2182, 0.9838, 0.6949]], "relaxed_in": "r²SCAN", "starting_structure": "a calculated one from the Materials Project"}, "values": {"refractive_index_at_long_wavelengths": 1.67, "electronic_permittivity": 2.78, "refractive_index_at_589_nm": 1.7, "refractive_index_at_589_nm_by_polarisation": {"along a": 1.74, "along b": 1.63, "along c": 1.74}, "birefringence_at_long_wavelengths": 0.093, "birefringence_at_589_nm": 0.105, "abbe_number": 23, "onset_of_direct_absorption_at_1_per_μm_eV": 3.97, "onset_above_band_gap_eV": 0.01, "onset_of_direct_absorption_at_10_per_μm_eV": 4.23, "direct_absorption_at_589_nm_per_μm": 0, "efficiency_of_an_ideal_solar_cell_0.5_μm_thick_by_direct_absorption_percent": 0.0}, "measured": ["Measured on Cu(NO3)2 (phase not stated): refractive index 1.734 (at 589 nm, greatest principal value).", "Measured on Cu(NO3)2 (phase not stated): refractive index 1.719 (at 589 nm, middle principal value).", "Measured on Cu(NO3)2 (phase not stated): refractive index 1.709 (at 589 nm, least principal value)."], "ground_state": {"method": "r²SCAN", "program": "dft", "energy_above_hull_meV_per_atom": 0, "magnetic_order": "antiferromagnetic"}, "notes_on_the_results": {"notes": ["Every transition is moved up by 2.52 eV, which makes the least direct gap 3.96 eV, as in HSE06. That is also its band gap, to within 0.02 eV.", "The transition across r²SCAN's least direct gap, at the zone-boundary point k = (0, 0.5, 0), is weak: its Kane energy 2|p|²/m is 0.02 eV, as a mean over polarisations (0.00 along a, 0.07 along b and 0.00 along c). No transition at that point up to 3.0 eV higher has a mean Kane energy of 1 eV.", "Some polarisation reaches 1 per μm at 3.96 eV, and at 4.10 eV all of them do, a spread of 0.14 eV. By axis, it is first reached at 4.10 eV along a, 3.96 eV along b and 4.02 eV along c.", "Up to 11 eV, the mean ε₂, smoothed, has peaks of 2.8 at 4.4 eV, 0.94 at 5.1 eV, 0.76 at 6.1 eV and 5.4 at 8.4 eV.", "The shift exceeds the gap that it corrects, so the strength of the absorption near the edge is uncertain. Where that absorption is strong, the index is uncertain too, even at long wavelengths. In a magnet one shift for all transitions is crude, and those within an ion's own shell, which colour many such crystals, are missing. Local fields, which are strong in a molecule or a molecular ion, would lower the index most along its bonds, and can halve the birefringence.", "The remaining notes are on the crystal's structure and ground state.", "Without a U, the gap in r²SCAN of a compound with moments on an open d shell can be several times too narrow."]}, "run_times": {"this_property": ["HSE06 single point with band energies (36 atoms, 16 k-points, bands at 1 k-point, spin-polarised): 8.4 min on 16 vCPUs (AMD EPYC).", "r²SCAN single point with independent-particle optics, 2 runs (36 atoms, 96 k-points, spin-polarised): 1.8 min (1 k-point for the optics, 46 empty bands) and 25 min (103 empty bands) on 16 vCPUs (AMD EPYC).", "Together these used 9.5 vCPU-hours."]}}